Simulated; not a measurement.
{"formula": "MgZr2Ga9", "space_group": "P4/mmm", "property": "plasma frequency and Fermi velocity", "method": {"name": "r²SCAN", "program": "The DFT code and BoltzTraP2 26.3.1", "known_error": "In our tests on 28 metals, its plasma frequencies missed the measured ones by 13% in the median and were mostly too high, most of all in the magnets Fe and FeSn, at 1.7 and 2.6 times the measured."}, "notes": ["BoltzTraP2 interpolated the bands from 4332 irreducible k-points. The sums over the Fermi surface are at 300 K, without spin–orbit coupling. The plasma frequency is Drude's, unscreened. All electrons are taken to have one mean free path λ, which isn't calculated. Correlations that make electrons heavier are left out."], "values": {"plasma_frequency_eV": 5.9, "rms_fermi_velocity_1e5_m_per_s": 7.68, "resistivity_times_mean_free_path_1e-16_ohm_m2": 11.9, "lowest_plasma_frequency_eV": 5.71, "highest_plasma_frequency_eV": 5.99, "resistivity_times_mean_free_path_along_best_axis_1e-16_ohm_m2": 11.4, "resistivity_times_mean_free_path_along_worst_axis_1e-16_ohm_m2": 12.9}, "structure": {"cell": {"a": 4.072, "c": 12.475}, "sites": [["Mg", "1a", 0, 0, 0], ["Zr", "2g", 0, 0, 0.3387], ["Ga", "1c", 0.5, 0.5, 0], ["Ga", "2e", 0, 0.5, 0.5], ["Ga", "2h", 0.5, 0.5, 0.333], ["Ga", "4i", 0, 0.5, 0.1649]], "relaxed_in": "r²SCAN", "starting_structure": "a calculated one from the Alexandria database"}, "ground_state": {"method": "r²SCAN", "program": "dft", "energy_above_hull_meV_per_atom": 71, "magnetic_order": "none"}, "notes_on_the_results": {"notes": ["The plasma frequency is 5.99 eV in the ab plane and 5.71 along c, with a root mean square of 5.90. On their own k-mesh, these sums have 0.39 states per eV and atom at the Fermi level.", "The resistivity times λ is 11.4 × 10⁻¹⁶ Ω m² in the ab plane and 12.9 along c, with a harmonic mean of 11.9."]}, "run_times": {"this_property": ["r²SCAN single point with band energies (12 atoms, 200 k-points, bands at 50 k-points): 18 s on 4 vCPUs (AMD EPYC).", "r²SCAN single point with band energies, 12 runs (12 atoms, 200 k-points): from 7 s (bands at 112 k-points) to 50 s (bands at 1,444 k-points) on 16 vCPUs (AMD EPYC), summing to 5.4 min.", "BoltzTraP2, band interpolation and Boltzmann transport, 5 runs (12 atoms, 6 bands): from 10 s (112 irreducible k-points) to 25 s (1,598 irreducible k-points) on 4 vCPUs (Intel Xeon), summing to 77 s.", "BoltzTraP2, band interpolation and Boltzmann transport (12 atoms, 6 bands, 4,332 irreducible k-points): 1.9 min on 32 vCPUs (AMD EPYC).", "Together these used 2.6 vCPU-hours."]}}